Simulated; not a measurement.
{"series": "Ru adatoms on faces of Pt", "what_changes": "the face", "about": "These values are gathered from the members' own records, and the series may have further members that aren't given here. A pair of members is compared in the methods that have both. The methods disagree on it if two put it in opposite orders, each by more than any stated margin, and it's otherwise too close to tell if one is within that margin. Signs are counted likewise. A percentage is null where the mean size is within the margin. Agreement between methods doesn't show that they're right.", "quantities": [{"quantity": "barrier for hopping, in the easiest direction, in eV", "methods_and_checks": ["Plane-wave PAW in the DFT code. Sites and paths were searched on a learned potential that was corrected to each member's first method, and were converged in every semilocal one, while any hybrid's values are single points. A barrier for hopping is the highest saddle on the lowest route that was found from the adatom's lowest site to a copy of it, less that site's energy. On flat faces, mostly of metals, r²SCAN+rVV10's barriers have a median error of 26% against 87 measurements, which misses our mark of 20%."], "members": [{"member": "Pt(100)"}, {"member": "Pt(111)", "note": "Its own record lists a doubt.", "r²SCAN+rVV10": 0.251, "PBEsol": 0.269, "RPBE": 0.246}]}, {"quantity": "adsorption energy, in eV", "methods_and_checks": ["Plane-wave PAW in the DFT code. Sites and paths were searched on a learned potential that was corrected to each member's first method, and were converged in every semilocal one, while any hybrid's values are single points. An adsorption energy is from the clean slab and the free atom, and is negative where the atom binds. Against 26 measured adsorption energies of metal atoms, nearly all on metals, r²SCAN+rVV10's median error is 26% (0.53 eV; always guessing the measured median gives 15%), and it binds too strongly in 21. That misses our mark of 10%."], "members": [{"member": "Pt(100)", "r²SCAN+rVV10": -5.858, "PBEsol": -6.36, "RPBE": -4.926}, {"member": "Pt(111)", "note": "Its own record lists a doubt.", "r²SCAN+rVV10": -4.816, "PBEsol": -5.271, "RPBE": -4.066}], "agreement": {"margin": 0.02, "all methods": {"on_each_member's_sign": {"agree": 2, "disagree": 0}, "on_each_pair's_order": {"agree": 1, "disagree": 0}}, "PBEsol against r²SCAN+rVV10": {"on_each_member's_sign": {"agree": 2, "disagree": 0}, "on_each_pair's_order": {"agree": 1, "disagree": 0}, "mean_difference": -0.479, "mean_absolute_difference_as_percent_of_the_mean_size": 9.0, "mean_absolute_difference_in_changes_between_members_as_percent_of_their_mean_size": 4.5}, "RPBE against r²SCAN+rVV10": {"on_each_member's_sign": {"agree": 2, "disagree": 0}, "on_each_pair's_order": {"agree": 1, "disagree": 0}, "mean_difference": 0.841, "mean_absolute_difference_as_percent_of_the_mean_size": 15.8, "mean_absolute_difference_in_changes_between_members_as_percent_of_their_mean_size": 17.5}}}]}